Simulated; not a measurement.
{"film": "CuAl", "face": "η₂-CuAl(001)", "precursor": "[Cu(Me-amd)]2", "co_reactants": ["AlH(CH3)2"], "abbreviations": {"HMe-amd": "N,N'-dimethylacetamidine, C4H10N2", "Me-amd": "N,N'-dimethylacetamidinate, C4H9N2"}, "about": "A calculated cycle of thermal atomic layer deposition (ALD), in growth on one face of the film itself, so it says nothing of nucleation on another material. Its values are calculated, and use a measurement only where they say so. The precursor and the process may never have been tried, and volatility wasn't calculated. * marks an adsorbed species, (g) a gas and (s) a solid. Formulas show which atoms are joined, and no multiple bonds.", "caveat": "In rev-vdW-DF2's tests of this slab with Cl, CO and an adatom, a finer k-mesh than the energies' moved an energy of adsorption by up to 0.02 eV (1.6%), a wider cell (where the site was the same) by 0.01 eV (1.1%), and more held layers by 0.05 eV (3.6%), where the percentages are of those energies' mean size. The film is taken to be this form of the crystal, though it may grow in another, or be amorphous.", "series": ["Thermal ALD on η₂-CuAl(001) with AlH(CH3)2, in which the metal's precursor changes", "Thermal ALD on η₂-CuAl(001) from [Cu(Me-amd)]2, in which the co-reactant changes", "Thermal ALD from [Cu(Me-amd)]2 and AlH(CH3)2, in which the film or its face changes"], "conditions": "[Cu(Me-amd)]2 at 10 Pa for 2 s, then AlH(CH3)2 at 100 Pa for 10 s, each followed by 5 s in vacuum. Single Cu(Me-amd) units are in equilibrium with larger molecules, which are taken to land as such units with no barrier. Single AlH(CH3)2 units are in equilibrium with larger molecules, which are taken to land as such units with no barrier.", "method": {"slab": "The slab was cut from the crystal at rev-vdW-DF2's lattice (a = 12.064, b = 4.085, c = 6.914 Å), and is 11.3 Å thick, with its lowest 70% of atoms held and Al and Cu outermost. That cell is monoclinic, with β = 124.9°. In rev-vdW-DF2 it had the lowest surface energy of 43 endings of 6 low-index faces that aren't polar, each in its smallest cell, at chemical potentials midway between those of the film's equilibria with its two neighbouring solids.", "dft": "Plane-wave PAW DFT in our DFT code. Each adsorbed fragment and each step was calculated alone on a slab about 11 to 14 Å wide. Learned potentials proposed poses and paths, and rev-vdW-DF2 gave the structures and the adsorbates' harmonic vibrations. r²SCAN+rVV10, optB88-vdW and RPBE are single points on those. optB88-vdW is close kin to rev-vdW-DF2, so their agreement shows little. RPBE has no dispersion, and can leave a molecule unbound on those structures, which acts as a false barrier to its landing, so its kinetics means little for bulky precursors.", "network": "The steps were listed by rule: the loss of each ligand, the scissions of small fragments, chosen transfers of H and of ligands, and the ways to volatile products. A step outside that list may be faster. A metal complex or silane that any of our cycles doses is taken only in the pose in which it lands, even where a step makes it on the face. Some have a form that is lower by 0.2 to about 2 eV, so such a step can be far too slow. A larger ligand breaks down only by the one or two routes that a rough search with the learned potential PET-MAD found easiest, and takes H in one order. That choice matters: for one Ru precursor, adding other cycles' carbon fragments cut the growth 7 to 600 times, and the precursor's own deposition thousands of times. The co-reactant by itself runs on all this cycle's steps, which depend on the precursor's ligands, so its own deposit, and whether growth counts as self-limited, can differ greatly between cycles on one face.", "rates": "Harmonic transition-state theory, on the adsorbates' own modes less a saddle's lowest, with those under 50 cm⁻¹ raised to that, and ideal gases with their full entropy. There's no tunnelling, and equivalent paths count once. Diffusion and a molecule's landing in its adsorbed state are assumed to have no barrier. An atom joins or leaves a solid, with no barrier, as a bare adatom. On a flat face a lone one usually lies well above the solid, so the last ligand may leave more easily at a real step or island. A metal atom can also do so with one of the face's O, as at a kink, and in a further run with one halogen. Either can give etching, which may or may not be real. Where DFT's layers of a compound film's own elements, or of Al or Zn, gather into islands, atoms also pass straight between those and the solids, which can speed etching as well as growth, though a step's values are a lone adatom's. Other atoms first have to leave theirs.", "simulation": "Our own mean-field rate equations, with 15 sites a nm² and nothing fitted to measurements, ran from the clean face for up to 100 cycles. Residues can go on building up for thousands, so even a growth that isn't marked as still changing may later fall, or stop. By-products never return, one with a metal, Si or B but no C or H leaves no faster than its vapour pressure in that functional allows (where it isn't also a reactant, and the calculated solids and 100 Pa of O2 can make it up; RPBE's is often many powers of ten above the others', and can give false etching), and the face keeps its structure. In a cycle, residues stay on top and block the face, and a solid that their chemical potentials favour is only noted. The precursor was also run by itself, on the steps that all its cycles on this face share, and once more with its metal's carbides, nitrides, oxides and phosphides free to grow and one atomic layer of the film within reach. Any carbon of its own can also become graphite, with no barrier, in a third such run, and in no other. In those three its own O, and its N except on a nitride, are crowded as its other fragments are. No other solid has a surface of its own, so the model can miss the growth of an oxide that ends a real window. The cycles ended sooner only where they repeated exactly, or were very slow to integrate. Any others are marked as still changing if their deposit varied by over 5% plus 0.005 atoms a nm² in the last 30, unless they swing. A swing's mean can depend on the time steps. The metal and each calculated compound of the film's two elements can grow, with no barrier to nucleation or to mixing, though a bare metal atom reaches a compound only through its pure solid, and one atomic layer of the earlier film can react in each cycle, or in the whole of a reactant's run by itself. Many windows rest on that depth. Bare foreign adatoms that are under 1e-20 a site name no solid, unless the face also holds islands of them, or bare carbon chains.", "crowding": "A fragment's binding weakens as in DFT's layers of it, or of one with the same two or more atoms other than H, and steeply beyond the densest, which a small cell can make too sharp for a large ligand. Any other, and NH3, is raised by the layer's spreading pressure times its van der Waals footprint, and if it's volatile by at most its binding. Any attraction in DFT's layers is left out, unless single atoms gather into islands. A gas with a calculated vapour pressure counts as volatile above 1e-4 Pa, a sharp switch that can itself start or stop the growth. Only this cycle's own layers lend their curves, so another cycle on this face may crowd the same fragment differently. A molecule that may lie on top of the layer takes almost no room, so one that evaporates slowly can pile up past a layer. A metal complex's saddle is raised as its reactants are, and any other by the mean of its two sides. There are no hydrogen bonds between unlike species, so NH3 and H2O are hindered too much. In 5678 of our rev-vdW-DF2 calculations of a fragment or a saddle in a layer of another, made after this rule was chosen, the mean rise was 0.52 eV, and 0.80 eV by this rule, whose mean error was 0.50 eV (77% of the rises' mean size). 40% of those layers were of O, CO, Cl or F, and 75% on pure metals. A full layer can jam, since a step's products need their whole size in it, which can give a false lack of growth. Growth can be very sensitive to those sizes: making one residue 7% smaller cut one cycle's a hundredfold, and giving fragments that differ only in H their own sizes, in place of one, moved some onsets by over 200 K, in several functionals alike. The model also assumes that H crowds only H, that bare metal atoms crowd only each other, that a co-reactant's own O, N, halogen, Si, B, Al or Zn species crowd only each other (but for O beside a halide or oxide precursor), and that all the rest crowd each other. In DFT's layers those groups do crowd each other. The assumption stands in for a real layer's defects and for reactions on top of it, so the groups' amounts can add up to more than a real face holds. One further run has a single group. Where a layer was calculated in two cells, and its lone fragment binds more strongly in the wider one than in the narrower, that gain is left out, as is any smaller repulsion."}, "checks_against_measurements": ["This model missed our pass mark against published processes (70% of each outcome right, and temperatures within 50 K, better than guessing their median and 75% in order). So did an earlier version, whose cases guided its changes. It ran at its own doses, on flat faces, and is fitted to no case, but wasn't built blind to any. Growth counted, self-limited or not, at any temperature that the paper tried, unless one foreign solid stayed favoured. The figures are rev-vdW-DF2's. Its new cases are too few for a pass. Of 6 processes that grew the metal, it grew it in 3, but all of those are just old cases with one more dose. In 6 that grew an oxide or a nitride, it grew no metal, but nothing else either. For 7 precursors, its temperatures of decomposition were a mean 219 K from the published ones (42% of the absolute temperature; +162 K with its sign), or 120 K (23%; +40 K) if their carbon can become graphite, against 85 K for guessing their median. Many of the published ones are only upper bounds, and one is disputed. On the old cases, which are no test of the changes, it grew the metal in 19 of the 24 that did (RPBE in 4, and rev-vdW-DF2 in 2 if every adsorbate crowds every other), and wrongly in 3 of the 11 that didn't. It was off by 78 K (16%; +58 K) in 18 lowest reported temperatures of growth, against 47 K for guessing, and by 267 K (50%; +255 K) in 8 of decomposition, or 126 K (24%; +37 K) with graphite, against 86 K. Temperatures outside 50 to 650 °C count as those ends, and without graphite 9 of the 15 precursors didn't decompose below 650 °C. Most of the processes that grew the metal burn the ligands of Ru, Rh or Ir, and none confirms the model's growth from a chloride, or of a silicide or an aluminide.", "The model also missed our pass mark on published processes for Co, Cu, Ni, Pt, W and four nitrides, with no silicide or aluminide among them. They were listed beforehand, but the model was then changed after runs on closely related cycles, and a few weren't calculated. In rev-vdW-DF2 it grew the metal in 13 of 15 that did (7 if every adsorbate crowds every other, and 4 in RPBE), though two of those were only a Cu precursor's own decomposition. The count stayed at 13 until more of nitrogen's steps were added, which made it 14, but that came after these results had been seen, so the gain is no test. It grew the metal in just 2 of 12 more that had been set aside as poorer tests. It grew a conducting nitride in 2 of 10 that did, and only from 450 °C. Of 28 that gave an oxide, another nitride or nothing, it wrongly grew the conductor in 11 (4 with that crowding), and nothing in 14. With O₂ or O₃ as the only co-reactant, all 12 processes of Co, Cu, Ni and W really gave oxides, but it gave the metal in 7. It was off by a mean 122 K (23% of the absolute temperature; +89 K with its sign) in 11 lowest reported temperatures of growth, most of all on the nitrides, against 79 K for guessing their median. In 11 temperatures of decomposition, many only bounds and none on Cu or Ni, it was off by 264 K (51%; +264 K), or 135 K (26%; +84 K) with graphite, against 66 K. Those figures count as 650 °C the 2 that didn't grow below that, and the 7 that didn't decompose (1 with graphite).", "Against the tabulated enthalpies of 26 whole reactions of 12 precursors (halides, carbonyls and RuO₄), for each molecule of precursor, the mean absolute error was 1.57 eV (47% of the mean size) in rev-vdW-DF2, 1.59 (47%) in r²SCAN+rVV10, 1.94 (57%) in optB88-vdW and 1.76 (52%) in RPBE. Every one was too far uphill in every method, so the methods' spread doesn't show this error. VASP repeated three of them in all but RPBE, and was a further 0.05 to 0.36 eV uphill (2% to 13% of the error). In rev-vdW-DF2, 93 differences between them of over 0.3 eV (5.1 on average) were 15% off, and 95% had the right sign. So rev-vdW-DF2 missed our pass mark (0.5 eV and 15%). For 3 that burn two precursors' ligands, the mean absolute error was 5.53 eV (8.9% of the mean size) in rev-vdW-DF2, 4.46 (7.1%) in r²SCAN+rVV10, 5.67 (9.1%) in optB88-vdW and 4.88 (7.8%) in RPBE. So rev-vdW-DF2 missed our pass mark (the same).", "Against 15 barriers of small molecules on Ru, Rh, Ir and NiAl, derived from measurements (three are those of functionals that match molecular beams, one of them RPBE), the mean absolute error was 0.41 eV (46% of the mean size) in rev-vdW-DF2, 0.50 (55%) in r²SCAN+rVV10, 0.35 (39%) in optB88-vdW and 0.16 (18%) in RPBE. On average rev-vdW-DF2 put the 7 from the gas 0.56 eV (77%) too low, the 5 splittings on the surface 0.29 eV (31%) too low and the 3 recombinations 0.28 eV (22%) too high. In rev-vdW-DF2, 29 differences between them of over 0.2 eV (0.87 on average) were 58% off, and 86% had the right sign. So rev-vdW-DF2 missed our pass mark (0.2 eV and 25%, with differences under 50% off and 85% right in sign). RPBE met it. Trends between faces are barely tested. No measured case had a halogen, a precursor or a large ligand, or was on Mo or a silicide.", "Against 9 binding energies of H, O and small molecules on Ru, Rh and Ir, derived from measurements, the mean absolute error was 0.33 eV (29% of the mean size) in rev-vdW-DF2, 0.49 (43%) in r²SCAN+rVV10, 0.33 (29%) in optB88-vdW and 0.29 (25%) in RPBE. In rev-vdW-DF2, all of them were too strong. RPBE's error is mostly that of NH₃ and two alkanes, which it binds too weakly or not at all. In rev-vdW-DF2, 7 differences between them of over 0.2 eV (0.61 on average) were 25% off, and 100% had the right sign. So rev-vdW-DF2 missed our pass mark (0.2 eV and 25%, with differences under 50% off and 85% right in sign). Trends between faces are barely tested. No measured case had a halogen, a precursor or a large ligand, or was on Mo or a compound."], "this_network": {"fragments": 67, "steps": {"with a saddle": 100, "with no saddle on their lowest proposed path": 2}, "layers": 15}, "how_steps_are_given": "Each functional's list is the reaction energy and the barrier (electronic, in eV), and log10 of the rate constant per second at 200, 300 and 400 °C. All are for the bare face, and count from reactants that lie apart, so crowding changes them. A rate is the constant times each reactant's coverage, and a landing's is for one site at its dose's pressure. The bonds and the prefactor are rev-vdW-DF2's, and the prefactor goes with the electronic barrier at 300 °C. The lists of fastest steps rank only scissions, chosen transfers and desorption, and not additions or most other reverse steps, which may be faster.", "cycle": {"simulation": "rev-vdW-DF2's at 50 °C", "outcome": "self-limited growth", "its last cycle's balance for each Cu atom, to two figures, without traces but with side reactions, which an endless supply of gas can make huge": "0.5 [Cu(Me-amd)]2(g) + 1.6 [AlH(CH3)2]2(g) + 0.87 AlH(CH3)2(g) → 0.98 CuAl(s) + Al(Me-amd)(CH3)2(g) + 2 Al(CH3)3(g) + 2 H2(g)", "route": "One closed route along that cycle's net flows, for one unit of CuAl. Others run beside it, so its net reaction needn't be the balance.", "net": {"reaction": "1/2 [Cu(Me-amd)]2(g) + 2 [AlH(CH3)2]2(g) → CuAl(s) + Al(Me-amd)(CH3)2(g) + 2 Al(CH3)3(g) + 2 H2(g)", "electronic energy, and free energy at 200, 300 and 400 °C with each gas at 1 bar, in eV": {"rev-vdW-DF2": [-1.14, -3.02, -3.38, -3.75], "r²SCAN+rVV10": [-1.22, -3.1, -3.46, -3.82], "optB88-vdW": [-0.93, -2.81, -3.17, -3.53], "RPBE": [-1.13, -3.01, -3.37, -3.73]}, "agreement": "The functionals agree on the sign at 300 °C, where they differ by up to 0.29 eV, or 9% of its mean size.", "by_other_methods": {"about": "Enthalpy at 298 K, partly from measurement. The gases and the solid's free atoms are in each method, in Gaussians, with rev-vdW-DF2's vibrations. The atoms condense by their elements' measured enthalpies of sublimation (CRC Handbook, 2000), and a compound forms from its elements in rev-vdW-DF2. It has no spin–orbit coupling, whose lowering of a heavy atom would put deposition further downhill. No rate or simulation uses it. Against the tabulated enthalpies of 12 reductions of gaseous halides and oxides by H₂, the mean absolute error was 0.46 eV (20% of the mean size) in ωB97M-V, 0.55 (23%) in ωB97M(2) and 0.35 (15%) in CCSD(T). So ωB97M-V missed our pass mark (0.5 eV and 15%). On the 26 reactions by which the slabs' methods were checked, the mean absolute error was 0.72 eV (21% of the mean size) in ωB97M-V, 0.85 (25%) in ωB97M(2) and 0.32 (9.4%) in CCSD(T). On the 3 that burn ligands, the mean absolute error was 1.68 eV (2.7% of the mean size) in ωB97M-V, 1.68 (2.7%) in ωB97M(2) and 0.32 (2.1%) in CCSD(T) (on the 1 that gave a value). No scored case had Rh or Ir.", "enthalpy_at_25_°C_eV": {"CCSD(T)": -0.81, "ωB97M-V": -1.24, "ωB97M(2)": -0.85}}}, "doses": [{"dose": "[Cu(Me-amd)]2", "sum": "4/5 CuAl(s) + 1/2 [Cu(Me-amd)]2(g) → 1/5 Cu9Al4(s) + Me-amd*", "steps": [{"step": "[Cu(Me-amd)]2(g) → 2 Cu(Me-amd)*", "times": "1/2", "rev-vdW-DF2": [-4.49, 0.0, 3.7, 3.6, 3.6], "r²SCAN+rVV10": [-4.95, 0.0, 3.7, 3.6, 3.6], "optB88-vdW": [-4.64, 0.0, 3.7, 3.6, 3.6], "RPBE": [-2.26, 0.0, 3.7, 3.6, 3.6]}, {"step": "Cu(Me-amd)* → Cu* + Me-amd*", "rev-vdW-DF2": [-0.32, 0.45, 7.9, 8.8, 9.4], "r²SCAN+rVV10": [-0.12, 0.68, 5.6, 6.8, 7.7], "optB88-vdW": [-0.41, 0.37, 8.8, 9.5, 10.0], "RPBE": [-0.51, 0.34, 9.2, 9.8, 10.2], "bonds_at_the_saddle": "Cu–N 3.02 Å", "log10_prefactor": 12.8}, {"step": "Cu* → Cu(s)", "reaction_energy_eV": {"rev-vdW-DF2": -0.56, "r²SCAN+rVV10": -0.84, "optB88-vdW": -0.5, "RPBE": -0.47}}, {"step": "9/5 CuAl(s) → 1/5 Cu9Al4(s) + Al*", "times": "4/9", "reaction_energy_eV": {"rev-vdW-DF2": 0.4, "r²SCAN+rVV10": 0.63, "optB88-vdW": 0.31, "RPBE": 0.45}}, {"step": "2/3 Cu(s) + Al* → 1/3 Cu2Al3(s)", "times": "3/2", "reaction_energy_eV": {"rev-vdW-DF2": -0.43, "r²SCAN+rVV10": -0.69, "optB88-vdW": -0.33, "RPBE": -0.49}}, {"step": "9/19 Cu2Al3(s) → 2/19 Cu9Al4(s) + Al*", "times": "19/18", "reaction_energy_eV": {"rev-vdW-DF2": 0.26, "r²SCAN+rVV10": 0.51, "optB88-vdW": 0.18, "RPBE": 0.31}}]}, {"dose": "AlH(CH3)2", "sum": "1/5 Cu9Al4(s) + 2 [AlH(CH3)2]2(g) + Me-amd* → 9/5 CuAl(s) + Al(Me-amd)(CH3)2(g) + 2 Al(CH3)3(g) + 2 H2(g)", "steps": [{"step": "[AlH(CH3)2]2(g) → 2 AlH(CH3)2*", "times": "2", "rev-vdW-DF2": [-1.96, 0.0, 4.8, 4.4, 2.9], "r²SCAN+rVV10": [-2.32, 0.0, 4.9, 4.8, 4.2], "optB88-vdW": [-1.93, 0.0, 4.8, 4.5, 3.1], "RPBE": [-0.69, 0.0, 4.7, 3.1, 1.2]}, {"step": "AlH(CH3)2* → AlH(CH3)* + CH3*", "times": "4", "note": "Its lowest proposed path had no saddle. Any further barrier is the height of a pose on that path over the lowest one.", "rev-vdW-DF2": [-0.3, 0.2, 12.0, 12.5, 12.8], "r²SCAN+rVV10": [-0.08, 0.32, 10.7, 11.4, 11.9], "optB88-vdW": [-0.39, 0.14, 12.6, 13.0, 13.1], "RPBE": [-0.43, 0.09, 13.0, 13.1, 13.1], "log10_prefactor": 14.2}, {"step": "AlH(CH3)* → Al(CH3)* + H*", "times": "4", "rev-vdW-DF2": [0.35, 0.82, 5.1, 6.6, 7.7], "r²SCAN+rVV10": [0.52, 0.92, 4.0, 5.7, 6.9], "optB88-vdW": [0.3, 0.86, 4.7, 6.3, 7.4], "RPBE": [0.29, 0.81, 5.3, 6.7, 7.8], "bonds_at_the_saddle": "Al–H 2.55 Å", "log10_prefactor": 13.8}, {"step": "Al(CH3)* → Al* + CH3*", "rev-vdW-DF2": [-0.15, 0.39, 7.7, 8.5, 9.0], "r²SCAN+rVV10": [-0.12, 0.43, 7.3, 8.1, 8.7], "optB88-vdW": [-0.17, 0.39, 7.8, 8.5, 9.0], "RPBE": [0.01, 0.63, 5.2, 6.3, 7.1], "bonds_at_the_saddle": "Al–C 3.16 Å", "log10_prefactor": 11.9}, {"step": "1/5 Cu9Al4(s) + Al* → 9/5 CuAl(s)", "reaction_energy_eV": {"rev-vdW-DF2": -0.4, "r²SCAN+rVV10": -0.63, "optB88-vdW": -0.31, "RPBE": -0.45}}, {"step": "Al(CH3)* + CH3* → Al(CH3)2*", "times": "3", "rev-vdW-DF2": [0.18, 0.55, 6.5, 7.5, 8.3], "r²SCAN+rVV10": [-0.06, 0.42, 7.9, 8.7, 9.2], "optB88-vdW": [0.29, 0.6, 6.0, 7.1, 7.9], "RPBE": [0.4, 0.7, 4.9, 6.2, 7.1], "bonds_at_the_saddle": "Al–C 3.56 Å", "log10_prefactor": 12.4}, {"step": "Al(CH3)2* + Me-amd* → Al(Me-amd)(CH3)2*", "note": "Its lowest proposed path had no saddle. Any further barrier is the height of a pose on that path over the lowest one.", "rev-vdW-DF2": [0.09, 0.4, 8.6, 9.5, 10.1], "r²SCAN+rVV10": [0.17, 0.37, 9.0, 9.8, 10.4], "optB88-vdW": [-0.04, 0.38, 8.9, 9.7, 10.3], "RPBE": [0.46, 0.5, 7.0, 7.9, 8.5], "log10_prefactor": 13.0}, {"step": "Al(Me-amd)(CH3)2* → Al(Me-amd)(CH3)2(g)", "rev-vdW-DF2": [1.91, 1.91, 1.5, 5.0, 7.4], "r²SCAN+rVV10": [1.99, 1.99, 0.7, 4.3, 6.8], "optB88-vdW": [2.12, 2.12, -0.8, 3.1, 5.8], "RPBE": [0.1, 0.1, 13.0, 13.1, 13.1], "log10_prefactor": 21.7}, {"step": "Al(CH3)2* + CH3* → Al(CH3)3*", "times": "2", "rev-vdW-DF2": [0.28, 0.33, 8.5, 9.1, 9.6], "r²SCAN+rVV10": [0.12, 0.24, 9.6, 10.0, 10.3], "optB88-vdW": [0.32, 0.35, 8.4, 9.0, 9.5], "RPBE": [0.28, 0.32, 8.7, 9.3, 9.7], "bonds_at_the_saddle": "Al–C 2.78 Å", "log10_prefactor": 12.1}, {"step": "Al(CH3)3* → Al(CH3)3(g)", "times": "2", "rev-vdW-DF2": [1.25, 1.25, 5.7, 7.9, 9.4], "r²SCAN+rVV10": [1.51, 1.51, 2.9, 5.6, 7.4], "optB88-vdW": [1.26, 1.26, 5.6, 7.8, 9.3], "RPBE": [0.37, 0.37, 13.0, 13.1, 13.1], "log10_prefactor": 18.9}, {"step": "2 H* → H2*", "times": "2", "rev-vdW-DF2": [0.36, 0.85, 4.6, 6.1, 7.2], "r²SCAN+rVV10": [0.34, 0.98, 3.3, 5.0, 6.2], "optB88-vdW": [0.46, 0.93, 3.8, 5.4, 6.6], "RPBE": [0.26, 0.89, 4.3, 5.8, 6.9], "bonds_at_the_saddle": "H–H 0.97 Å", "log10_prefactor": 13.6}, {"step": "H2* → H2(g)", "times": "2", "rev-vdW-DF2": [0.05, 0.05, 12.0, 12.0, 11.9], "r²SCAN+rVV10": [0.05, 0.05, 12.1, 12.0, 11.9], "optB88-vdW": [0.06, 0.06, 11.9, 11.9, 11.8], "RPBE": [-0.01, 0.0, 12.7, 12.5, 12.4], "log10_prefactor": 12.4}]}]}, "competing_reactions": {"fastest_steps_of_each_reactant_and_ligand": {"Cu(Me-amd)*": [{"step": "Cu(Me-amd)* → Cu* + Me-amd*", "values": "as above"}, {"step": "Cu(Me-amd)* → Cu(CH3NC(CH3)NCH2)* + H*", "rev-vdW-DF2": [0.0, 1.53, -1.8, 0.8, 2.6], "r²SCAN+rVV10": [0.11, 1.62, -2.7, 0.0, 2.0], "optB88-vdW": [-0.08, 1.48, -1.2, 1.3, 3.0], "RPBE": [0.13, 1.39, -0.3, 2.0, 3.7], "bonds_at_the_saddle": "C–H 2.39 Å", "log10_prefactor": 14.3}, {"step": "Cu(Me-amd)* + H* → Cu* + HMe-amd*", "note": "Its top is the highest of several saddles.", "rev-vdW-DF2": [0.13, 1.39, -3.3, -0.6, 1.3], "r²SCAN+rVV10": [0.39, 1.58, -5.3, -2.3, -0.1], "optB88-vdW": [0.08, 1.46, -4.1, -1.2, 0.8], "RPBE": [0.16, 1.42, -3.6, -0.8, 1.1], "bonds_at_the_saddle": "Cu–N 2.35 Å, N–H 1.08 Å", "log10_prefactor": 11.7}, {"step": "Cu(Me-amd)* → Cu(Me-amd)(g)", "rev-vdW-DF2": [4.51, 4.51, -26.9, -18.8, -13.1], "r²SCAN+rVV10": [4.96, 4.96, -31.8, -22.8, -16.5], "optB88-vdW": [4.6, 4.6, -27.9, -19.6, -13.8], "RPBE": [3.09, 3.09, -11.8, -6.3, -2.4], "log10_prefactor": 20.9}], "AlH(CH3)2*": [{"step": "AlH(CH3)2* → AlH(CH3)* + CH3*", "values": "as above"}, {"step": "AlH(CH3)2* → Al(CH3)2* + H*", "rev-vdW-DF2": [0.24, 0.68, 6.6, 7.8, 8.6], "r²SCAN+rVV10": [0.39, 0.74, 5.9, 7.2, 8.2], "optB88-vdW": [0.2, 0.74, 5.9, 7.2, 8.2], "RPBE": [0.26, 0.75, 5.8, 7.2, 8.1], "bonds_at_the_saddle": "Al–H 2.62 Å", "log10_prefactor": 13.7}, {"step": "AlH(CH3)2* → AlH(CH3)2(g)", "rev-vdW-DF2": [1.75, 1.75, 0.3, 3.3, 5.5], "r²SCAN+rVV10": [2.03, 2.03, -2.7, 0.9, 3.4], "optB88-vdW": [1.75, 1.75, 0.3, 3.4, 5.5], "RPBE": [1.03, 1.03, 8.1, 9.8, 10.9], "log10_prefactor": 18.8}], "Me-amd*": [{"step": "Me-amd* → CH3CNCH3* + CH3N*", "rev-vdW-DF2": [0.45, 1.28, 0.0, 2.2, 3.8], "r²SCAN+rVV10": [0.7, 1.46, -1.9, 0.6, 2.4], "optB88-vdW": [0.3, 1.21, 0.7, 2.8, 4.3], "RPBE": [0.44, 1.55, -2.9, -0.2, 1.8], "bonds_at_the_saddle": "N–C 2.02 Å", "log10_prefactor": 13.4}, {"step": "Me-amd* → CH3NC(CH3)NCH2* + H*", "rev-vdW-DF2": [0.19, 1.68, -3.4, -0.6, 1.3], "r²SCAN+rVV10": [0.35, 1.77, -4.4, -1.4, 0.7], "optB88-vdW": [0.09, 1.75, -4.2, -1.2, 0.8], "RPBE": [0.31, 1.86, -5.3, -2.2, 0.0], "bonds_at_the_saddle": "C–H 1.61 Å", "log10_prefactor": 14.1}], "CH3*": [{"step": "CH3* → CH2* + H*", "rev-vdW-DF2": [0.47, 1.75, -4.9, -2.0, 0.1], "r²SCAN+rVV10": [0.65, 1.89, -6.4, -3.1, -0.9], "optB88-vdW": [0.37, 1.79, -5.3, -2.3, -0.1], "RPBE": [0.61, 1.88, -6.2, -3.0, -0.8], "bonds_at_the_saddle": "C–H 1.62 Å", "log10_prefactor": 13.5}, {"step": "CH3* → CH3(g)", "rev-vdW-DF2": [2.46, 2.46, -9.4, -5.0, -2.0], "r²SCAN+rVV10": [2.31, 2.31, -7.8, -3.7, -0.9], "optB88-vdW": [2.5, 2.5, -9.7, -5.3, -2.2], "RPBE": [2.09, 2.09, -5.4, -1.8, 0.8], "log10_prefactor": 16.6}]}, "the_precursor_alone": {"about": "One dose and purge of the precursor on the clean face at 400 °C, in rev-vdW-DF2's simulation.", "gases_given_off_less_taken_up_per_nm2": {"HCN(g)": 600, "CH3CHNCH3(g)": 580, "H2(g)": 380, "[Cu(Me-amd)]2(g)": -380, "CH3NC(CH3)NCH2(g)": 150, "HMe-amd(g)": 20, "CH3NCCH2(g)": 14}, "left_on_each_nm2": {"Cu*": 8.2, "CHCN*": 2.5, "C*": 1.4, "C2*": 0.15}, "one_of_its_routes": "[Cu(Me-amd)]2(g) → 2 Cu(s) + 2 CH3CHNCH3(g) + 2 HCN(g) + H2(g)", "steps": [{"step": "[Cu(Me-amd)]2(g) → 2 Cu(Me-amd)*", "values": "as above"}, {"step": "Cu(Me-amd)* → Cu* + Me-amd*", "times": "2", "values": "as above"}, {"step": "Me-amd* → CH3CNCH3* + CH3N*", "times": "2", "values": "as above"}, {"step": "CH3N* → CH2N* + H*", "times": "2", "rev-vdW-DF2": [0.23, 0.37, 9.6, 10.1, 10.4], "r²SCAN+rVV10": [0.25, 0.38, 9.5, 10.0, 10.4], "optB88-vdW": [0.18, 0.36, 9.7, 10.2, 10.5], "RPBE": [0.18, 0.45, 8.8, 9.4, 9.9], "bonds_at_the_saddle": "C–H 1.73 Å", "log10_prefactor": 13.3}, {"step": "CH2N* → HCN* + H*", "times": "2", "rev-vdW-DF2": [0.61, 1.25, 1.4, 3.4, 4.8], "r²SCAN+rVV10": [0.72, 1.42, -0.4, 2.0, 3.6], "optB88-vdW": [0.51, 1.23, 1.6, 3.6, 5.0], "RPBE": [0.66, 1.38, 0.0, 2.3, 3.9], "bonds_at_the_saddle": "C–H 1.53 Å", "log10_prefactor": 14.4}, {"step": "CH3CNCH3* + H* → CH3CHNCH3*", "times": "2", "rev-vdW-DF2": [-0.15, 0.35, 8.7, 9.3, 9.7], "r²SCAN+rVV10": [-0.1, 0.39, 8.3, 9.0, 9.4], "optB88-vdW": [-0.11, 0.4, 8.2, 8.9, 9.3], "RPBE": [0.02, 0.44, 7.7, 8.5, 9.0], "bonds_at_the_saddle": "C–H 1.58 Å", "log10_prefactor": 12.4}, {"step": "CH3CHNCH3* → CH3CHNCH3(g)", "times": "2", "rev-vdW-DF2": [1.81, 1.81, -0.2, 3.0, 5.3], "r²SCAN+rVV10": [1.8, 1.8, -0.1, 3.1, 5.3], "optB88-vdW": [1.96, 1.96, -1.8, 1.7, 4.1], "RPBE": [0.78, 0.78, 10.7, 12.0, 12.9], "log10_prefactor": 18.9}, {"step": "HCN* → HCN(g)", "times": "2", "rev-vdW-DF2": [1.39, 1.39, 2.2, 4.6, 6.4], "r²SCAN+rVV10": [1.35, 1.35, 2.6, 5.0, 6.7], "optB88-vdW": [1.5, 1.5, 1.0, 3.7, 5.6], "RPBE": [0.89, 0.89, 7.5, 9.0, 10.1], "log10_prefactor": 16.9}, {"step": "2 H* → H2*", "values": "as above"}, {"step": "H2* → H2(g)", "values": "as above"}, {"step": "Cu* → Cu(s)", "times": "2", "values": "as above"}]}, "by_thermodynamics": {"about": "Each reactant's most favourable overall reaction by itself or with the film, whatever its rate, among the calculated solids and this network's gases, by rev-vdW-DF2's free energy at 300 °C.", "[Cu(Me-amd)]2": {"reaction": "86/5 CuAl(s) + [Cu(Me-amd)]2(g) → 32/15 Cu9Al4(s) + 7/6 Al4C3(s) + 4 AlN(s) + 9/2 CH4(g)", "electronic energy, and free energy at 200, 300 and 400 °C with each gas at 1 bar, in eV": {"rev-vdW-DF2": [-15.79, -17.85, -18.17, -18.5], "r²SCAN+rVV10": [-17.52, -19.59, -19.9, -20.24], "optB88-vdW": [-17.01, -19.07, -19.39, -19.72], "RPBE": [-13.17, -15.23, -15.55, -15.88]}, "agreement": "The functionals agree on the sign at 300 °C, where they differ by up to 4.35 eV, or 24% of its mean size."}, "AlH(CH3)2": {"reaction": "AlH(CH3)2(g) → 1/4 Al4C3(s) + H2(g) + 5/4 CH4(g)", "electronic energy, and free energy at 200, 300 and 400 °C with each gas at 1 bar, in eV": {"rev-vdW-DF2": [-1.36, -1.75, -1.82, -1.89], "r²SCAN+rVV10": [-1.48, -1.88, -1.94, -2.01], "optB88-vdW": [-1.33, -1.72, -1.79, -1.85], "RPBE": [-0.99, -1.39, -1.45, -1.52]}, "agreement": "The functionals agree on the sign at 300 °C, where they differ by up to 0.49 eV, or 28% of its mean size."}}, "decomposition_in_the_gas": {"method": "Single points in Gaussian bases in our DFT code, on PBE0-D3(BJ) structures, for the single steps that a search with the learned potential OrbMol-v2 found likeliest. Saddles have transition-state theory's rates, and bonds that break without one a ceiling, from rejoining at every collision. The rates are for 10 Pa of the vapour in 100 Pa of N2, and are forward ones alone, so less is lost where the products rejoin. Surfaces, chains and routes of several steps aren't counted, and can be far faster. Against 5 measured rates of silanes' and aluminium alkyls' eliminations at high pressure, the rates were off by a mean factor of 18.1 in ωB97M-V, 19.8 in PBE0-D3(BJ) and 86.0 in r²SCAN-D4. As free-energy barriers, in ωB97M-V, 8 differences between them of over 0.2 eV (0.68 on average) were 29% off, and 100% had the right sign. So ωB97M-V missed our pass mark (tenfold, with differences under 50% off and 85% right in sign). No transition metal's rate was checked, nor the slowing at low pressure. These rates aren't in the simulation.", "[Cu(Me-amd)]2": {"fastest_at_400_°C": "Cu(Me-amd) → CuH + CH3NC(CH3)NCH2", "doubts": ["These are the rates of the route through single Cu(Me-amd) alone, and neither the vapour's rate nor a ceiling on it: at 300 °C it's mostly oligomers, which may decompose far faster by themselves."], "log10 of the calculated channels' forward rate per second at 200, 300 and 400 °C": {"ωB97M-V": [-14.0, -7.5, -3.3], "PBE0-D3(BJ)": [-16.1, -9.0, -4.3], "r²SCAN-D4": [-18.1, -10.8, -6.0], "ωB97M(2)": [-18.1, -10.6, -5.7], "CCSD(T)": [-17.8, -10.3, -5.5]}, "notes_on_the_results": {"doubts": ["The splitting of Cu2(Me-amd)2 isn't counted as decomposition. In ωB97M-V, under 0.1% of the formula units in 10 Pa are single Cu(Me-amd) at 100 °C, and under 0.1% at 400 °C. The total lacks their reactions with each other, and the oligomers' own channels."]}}, "AlH(CH3)2": {"fastest_at_400_°C": "AlH(CH3)2 → AlH(CH3) + CH3", "log10 of a ceiling on the calculated channels' forward rate per second at 200, 300 and 400 °C": {"ωB97M-V": [-20.9, -14.0, -9.5], "PBE0-D3(BJ)": [-19.9, -12.5, -7.8], "r²SCAN-D4": [-18.8, -11.5, -6.9], "ωB97M(2)": [-21.1, -13.9, -9.3], "CCSD(T)": [-20.2, -13.2, -8.7]}, "notes_on_the_results": {"doubts": ["The splitting of Al2H2(CH3)4 or Al3H3(CH3)6 isn't counted as decomposition. In ωB97M-V, under 0.1% of the formula units in 10 Pa are single AlH(CH3)2 at 100 °C, and 99.9% at 400 °C. The total lacks their reactions with each other, and the oligomers' own channels."]}}}}, "simulated_growth": {"about": "Simulated every 25 °C. Growth is the metal's atoms a nm² in the last cycle, and counts from 0.15. It's unlimited, as in chemical vapour deposition, if it's over 30 or if a dose of the precursor by itself still deposits over a quarter as much after 200 to 1,900 s of it, on the shared steps, which lack any traps or routes that this cycle's add. That deposit may then still be changing, by tenfold or more. What one reactant deposits otherwise is named at about that share, and etching is a net loss of the metal. Such rates assume an endless supply of gas. Self-limited growth needn't be saturated, since the cycle may clear the residues that stop a reactant by itself. A window is where growth is self-limited, the metal's share of the deposit is within 9 at.% of the film's, the precursor doesn't go on depositing with its residues, and no foreign solid is named. One is named only if it's favoured at the end of every dose (in unlimited growth, of the precursor's), among the elements and the incomplete set of compounds, nearly all binary, that were calculated. The face also has to hold over one atom a nm² of each of its foreign elements, even if only in whole ligands, so a solid may be favoured within a window too. Of several, the one that gains most for each of its atoms is named, though another may be more stable. All four functionals put every checked deposition from a halide, a carbonyl or RuO4 too far uphill, by about half of its enthalpy's mean size, so a lack of growth, or etching, may be false even where they agree.", "doubt": "Any metal from the precursor by itself grows at this compound face's rates, though it would soon cover the face, so such growth may be false. As the precursor lands, a ligand already lets go of much of its hold on the metal, so its binding includes that, and its first barriers aren't those of the whole molecule. Whether a search finds such a form is partly chance, and can make similar precursors' binding differ by over 2 eV. The precursor's carbon has no sink in the model's main runs, so any that stays shuts the face, and limits the growth by assumption. A lack of deposition by the precursor alone, or a window's upper end, is therefore no sign that it's stable. In the other limit, if its carbon can also become graphite with no barrier, which may be too easy, the precursor alone first goes on depositing at 225 °C in rev-vdW-DF2. Only bare C atoms and chains become graphite, so any other fragments can jam the face, and delay that by over 100 K. In rev-vdW-DF2 at 100 and 300 to 400 °C a dose converts or removes nearly all of the main solid in the one layer within reach, so with a deeper reach it might go on.", "rev-vdW-DF2": {"outcomes": {"50 °C": "self-limited growth", "75 °C": "growth, off the film's composition; the co-reactant by itself, from the clean face, goes on depositing its own metal", "100 °C": "the cycles deposit an excess of the co-reactant's metal, off the film's composition, with solid AlN favoured; a dose converts or removes nearly all of the main solid within reach, so the amounts may depend on that assumed depth; the co-reactant by itself, from the clean face, goes on depositing its own metal", "125 °C": "the cycles deposit an excess of the co-reactant's metal, off the film's composition, with solid AlN favoured; the co-reactant by itself, from the clean face, goes on depositing its own metal", "150 to 225 °C": "the cycles deposit an excess of the co-reactant's metal, off the film's composition, with solid C favoured; the co-reactant by itself, from the clean face, goes on depositing its own metal", "250 to 275 °C": "the cycles deposit an excess of the co-reactant's metal, off the film's composition, with solid AlN favoured; the co-reactant by itself, from the clean face, goes on depositing its own metal", "300 to 325 °C": "the cycles deposit an excess of the co-reactant's metal, off the film's composition, with solid AlN favoured; a dose converts or removes nearly all of the main solid within reach, so the amounts may depend on that assumed depth; the co-reactant by itself, from the clean face, goes on depositing its own metal", "350 to 600 °C": "unlimited growth, off the film's composition, with solid C favoured; a dose converts or removes nearly all of the main solid within reach, so the amounts may depend on that assumed depth; the co-reactant by itself, from the clean face, goes on depositing its own metal", "625 °C": "the equations couldn't be integrated", "650 °C": "unlimited growth, off the film's composition, with solid C favoured; the co-reactant by itself, from the clean face, goes on depositing its own metal"}, "°C": [100, 150, 200, 250, 300, 350, 400], "Cu in a cycle": [5.7, 5.7, 5.2, 2.6, 6.3, 75, 540], "Al in a cycle": [54, 1500, 19000, 160000, 840000, 3100000, 4400000], "Cu from the precursor alone, with no sink for its carbon": [0, 0, 0.07, 0.029, 0.022, 0.36, 24], "Cu from the precursor alone, if its residues can form solids, and its carbon graphite, with no barrier": [0, 0, 0.07, 0.03, 0.022, 0.26, 34], "atoms from AlH(CH3)2 alone, in one dose after a long exposure of the clean face": [52, 1500, 19000, 160000, 840000, 3100000, 4400000], "still_changing_in_the_last_cycle": "250 °C", "C left in broken ligands by its first dose": [0, 0, 0.0057, 9.6, 8.3, 7.5, 6.7]}, "r²SCAN+rVV10": {"outcomes": {"50 to 100 °C": "self-limited growth, off the film's composition", "125 °C": "growth, with solid AlN favoured; the co-reactant by itself, from the clean face, goes on depositing its own metal", "150 °C": "growth, off the film's composition, with solid AlN favoured; the co-reactant by itself, from the clean face, goes on depositing its own metal", "175 to 200 °C": "the cycles deposit an excess of the co-reactant's metal, off the film's composition, with solid AlN favoured; the co-reactant by itself, from the clean face, goes on depositing its own metal", "225 to 275 °C": "the cycles deposit an excess of the co-reactant's metal, off the film's composition, with solid C favoured; the co-reactant by itself, from the clean face, goes on depositing its own metal", "300 to 325 °C": "the cycles deposit an excess of the co-reactant's metal, off the film's composition, with solid AlN favoured; the co-reactant by itself, from the clean face, goes on depositing its own metal", "350 to 375 °C": "the cycles deposit an excess of the co-reactant's metal, off the film's composition, with solid AlN favoured; a dose converts or removes nearly all of the main solid within reach, so the amounts may depend on that assumed depth; the co-reactant by itself, from the clean face, goes on depositing its own metal", "400 to 525 °C": "unlimited growth, off the film's composition, with solid C favoured; a dose converts or removes nearly all of the main solid within reach, so the amounts may depend on that assumed depth; the co-reactant by itself, from the clean face, goes on depositing its own metal", "550 to 650 °C": "unlimited growth, off the film's composition; a dose converts or removes nearly all of the main solid within reach, so the amounts may depend on that assumed depth; the co-reactant by itself, from the clean face, goes on depositing its own metal"}, "°C": [100, 150, 200, 250, 300, 350, 400], "Cu in a cycle": [4.2, 6.8, 5.4, 5.3, 3.0, 7.3, 82], "Al in a cycle": [2.1, 14, 300, 4600, 37000, 210000, 940000], "Cu from the precursor alone, with no sink for its carbon": [0, 0, 0, 0.12, 0.11, 0.03, 0.097], "Cu from the precursor alone, if its residues can form solids, and its carbon graphite, with no barrier": [0, 0, 0, 0.12, 0.11, 0.03, 0.087], "atoms from AlH(CH3)2 alone, in one dose after a long exposure of the clean face": [0.27, 11, 300, 4600, 37000, 210000, 940000], "C left in broken ligands by its first dose": [0, 0, 0, 0, 1.2, 5.7, 4.4]}, "optB88-vdW": {"outcomes": {"50 °C": "self-limited growth, off the film's composition", "75 °C": "self-limited growth", "100 °C": "growth, off the film's composition, with solid AlN favoured; the co-reactant by itself, from the clean face, goes on depositing its own metal", "125 °C": "the cycles deposit an excess of the co-reactant's metal, off the film's composition, with solid AlN favoured; a dose converts or removes nearly all of the main solid within reach, so the amounts may depend on that assumed depth; the co-reactant by itself, from the clean face, goes on depositing its own metal", "150 to 175 °C": "the cycles deposit an excess of the co-reactant's metal, off the film's composition, with solid AlN favoured; the co-reactant by itself, from the clean face, goes on depositing its own metal", "200 °C": "the cycles deposit an excess of the co-reactant's metal, off the film's composition, with solid C favoured; the co-reactant by itself, from the clean face, goes on depositing its own metal", "225 °C": "unlimited growth, off the film's composition, with solid C favoured; the co-reactant by itself, from the clean face, goes on depositing its own metal", "250 to 300 °C": "the cycles deposit an excess of the co-reactant's metal, off the film's composition, with solid AlN favoured; the co-reactant by itself, from the clean face, goes on depositing its own metal", "325 °C": "the cycles deposit an excess of the co-reactant's metal, off the film's composition, with solid AlN favoured; a dose converts or removes nearly all of the main solid within reach, so the amounts may depend on that assumed depth; the co-reactant by itself, from the clean face, goes on depositing its own metal", "350 to 625 °C": "unlimited growth, off the film's composition, with solid C favoured; a dose converts or removes nearly all of the main solid within reach, so the amounts may depend on that assumed depth; the co-reactant by itself, from the clean face, goes on depositing its own metal", "650 °C": "unlimited growth, off the film's composition; a dose converts or removes nearly all of the main solid within reach, so the amounts may depend on that assumed depth; the co-reactant by itself, from the clean face, goes on depositing its own metal"}, "°C": [100, 150, 200, 250, 300, 350, 400], "Cu in a cycle": [6.6, 5.6, 5.1, 2.4, 4.1, 39, 380], "Al in a cycle": [14, 270, 4100, 31000, 210000, 790000, 2200000], "Cu from the precursor alone, with no sink for its carbon": [0, 0, 0.13, 0.022, 0.036, 0.38, 40], "Cu from the precursor alone, if its residues can form solids, and its carbon graphite, with no barrier": [0, 0, 0.13, 0.024, 0.038, 0.32, 43], "atoms from AlH(CH3)2 alone, in one dose after a long exposure of the clean face": [9.0, 270, 4100, 38000, 220000, 790000, 2200000], "C left in broken ligands by its first dose": [0, 0, 0.0064, 12, 9.3, 8.8, 8.4]}, "RPBE": {"outcomes": {"50 °C": "self-limited growth, off the film's composition; a dose converts or removes nearly all of the main solid within reach, so the amounts may depend on that assumed depth", "75 °C": "growth, off the film's composition; a dose converts or removes nearly all of the main solid within reach, so the amounts may depend on that assumed depth; the co-reactant by itself, from the clean face, goes on depositing its own metal", "100 °C": "the cycles deposit an excess of the co-reactant's metal, off the film's composition; a dose converts or removes nearly all of the main solid within reach, so the amounts may depend on that assumed depth; the co-reactant by itself, from the clean face, goes on depositing its own metal", "125 °C": "the cycles deposit an excess of the co-reactant's metal, off the film's composition; the co-reactant by itself, from the clean face, goes on depositing its own metal", "150 to 175 °C": "the cycles deposit an excess of the co-reactant's metal, off the film's composition, with solid Al4C3 favoured; the co-reactant by itself, from the clean face, goes on depositing its own metal", "200 °C": "the cycles deposit an excess of the co-reactant's metal, off the film's composition, with solid C favoured; the co-reactant by itself, from the clean face, goes on depositing its own metal", "225 to 250 °C": "the cycles deposit an excess of the co-reactant's metal, off the film's composition, with solid Al4C3 favoured; the co-reactant by itself, from the clean face, goes on depositing its own metal", "275 °C": "unlimited growth, off the film's composition, with solid AlN favoured; the co-reactant by itself, from the clean face, goes on depositing its own metal", "300 to 375 °C": "unlimited growth, off the film's composition, with solid C favoured; a dose converts or removes nearly all of the main solid within reach, so the amounts may depend on that assumed depth; the co-reactant by itself, from the clean face, goes on depositing its own metal", "400 to 650 °C": "unlimited growth, off the film's composition, with solid C favoured; the co-reactant by itself, from the clean face, goes on depositing its own metal"}, "°C": [100, 150, 200, 250, 300, 350, 400], "Cu in a cycle": [5.4, 3.9, 3.6, 3.5, 6.3, 39, 240], "Al in a cycle": [42, 870, 7200, 33000, 130000, 210000, 210000], "Cu from the precursor alone, with no sink for its carbon": [0, 0, 0, 0.64, 4.5, 28, 220], "Cu from the precursor alone, if its residues can form solids, and its carbon graphite, with no barrier": [0, 0, 0, 0.64, 4.5, 28, 220], "atoms from AlH(CH3)2 alone, in one dose after a long exposure of the clean face": [44, 880, 7200, 33000, 130000, 210000, 210000], "C left in broken ligands by its first dose": [0, 0, 0, 0.0051, 0.027, 0, 0]}, "rev-vdW-DF2, if every adsorbate crowds every other": {"50 to 75 °C": "no growth of CuAl", "100 °C": "self-limited growth", "125 °C": "self-limited growth, off the film's composition, with solid C favoured", "150 °C": "growth, with solid C favoured; the co-reactant by itself, from the clean face, goes on depositing its own metal", "175 to 200 °C": "growth, off the film's composition, with solid C favoured; the co-reactant by itself, from the clean face, goes on depositing its own metal", "225 °C": "unlimited growth, off the film's composition, with solid AlN favoured; the co-reactant by itself, from the clean face, goes on depositing its own metal", "250 to 275 °C": "unlimited growth, off the film's composition, with solid C favoured; the co-reactant by itself, from the clean face, goes on depositing its own metal", "300 to 500 °C": "unlimited growth, off the film's composition, with solid C favoured; a dose converts or removes nearly all of the main solid within reach, so the amounts may depend on that assumed depth; the co-reactant by itself, from the clean face, goes on depositing its own metal", "525 to 575 °C": "unlimited growth, off the film's composition, with solid C favoured; the co-reactant by itself, from the clean face, goes on depositing its own metal", "600 °C": "unlimited growth, off the film's composition, with solid C favoured; a dose converts or removes nearly all of the main solid within reach, so the amounts may depend on that assumed depth; the co-reactant by itself, from the clean face, goes on depositing its own metal", "625 to 650 °C": "unlimited growth, off the film's composition, with solid C favoured; the co-reactant by itself, from the clean face, goes on depositing its own metal"}}, "one_simulated_cycle": {"about": "Cycle 100 of rev-vdW-DF2's simulation at 50 °C, on each nm². Only the largest amounts are given.", "doses": [{"dose": "[Cu(Me-amd)]2", "gases_given_off_less_taken_up": {"H2(g)": 4.9, "[Cu(Me-amd)]2(g)": -3.1, "Al(Me-amd)(CH3)2(g)": 2.0, "[AlH(CH3)2]2(g)": 1.1, "Al(CH3)3(g)": 0.094, "[AlH(CH3)2]3(g)": 0.03}, "left_after_its_purge": {"Me-amd*": 2.4, "Al(Me-amd)(CH3)*": 2.1, "H*": 0.48, "CH3*": 0.48, "AlH2(CH3)*": 0.051}, "change_in_solids": {"CuAl(s)": -3.3, "Cu9Al4(s)": 1.1}}, {"dose": "AlH(CH3)2", "gases_given_off_less_taken_up": {"Al(CH3)3(g)": 12, "[AlH(CH3)2]2(g)": -11, "H2(g)": 7.4, "AlH(CH3)2(g)": -5.4, "Al(Me-amd)(CH3)2(g)": 4.2, "[AlH(CH3)2]3(g)": -0.029}, "left_after_its_purge": {"AlH2(CH3)*": 5.1, "CH3*": 4.1, "AlH(CH3)*": 2.0, "H*": 0.56, "Al(Me-amd)(CH3)*": 0.25, "Al*": 0.052}, "change_in_solids": {"CuAl(s)": 9.4, "Cu9Al4(s)": -1.1}}]}, "simulated_window_up_to_400_°C": {"rev-vdW-DF2": "50 °C", "r²SCAN+rVV10": "none", "optB88-vdW": "75 °C", "RPBE": "none", "agreement": "The functionals disagree on whether there is one.", "rev-vdW-DF2, if every adsorbate crowds every other": "100 °C", "what the precursor's own deposition leaves of each window if its carbon can also become graphite with no barrier": {"rev-vdW-DF2": "50 °C", "optB88-vdW": "75 °C"}, "self-limited growth, without the window's other conditions": {"rev-vdW-DF2": "50 °C", "r²SCAN+rVV10": "50 to 100 °C", "optB88-vdW": "50 to 75 °C", "RPBE": "50 °C"}}}